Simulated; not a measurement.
{"material": "amorphous Ge₂₃Se₇₇", "family": "selector and phase-change alloys", "design": {"base": "Se", "second": "Ge", "second_percent": 23, "third": null, "third_percent": 0, "fourth": null, "fourth_percent": 0}, "nominal_atomic_percent": {"Ge": 23.0, "Se": 77.0}, "method": "A learned potential (a NEP) cooled 6 melts of about 100 atoms (starting temperature 1200 K) at 0.7 K/ps, under 0.3 GPa, and another, PET-MAD, annealed them. r²SCAN+rVV10 then relaxed each glass's atoms and volume at 0 K. The melts were cooled under a load, which was chosen to bring six trial glasses near their measured densities. So fast a quench leaves more disorder than a real glass has, and the composition may really crystallise or unmix. VASP then calculated the cells in r²SCAN+rVV10 at one k-point, without spin. A cell counts as relaxed if no force is over 0.15 eV/Å. A learned potential proposes how the ions follow a strain or a field, and directions in which it slides are pinned. That can leave one cell's modulus a fifth too high. The moduli are Voigt's averages, an upper bound. Neighbours are counted within 0.4 Å of the sum of their covalent radii but not across four-membered rings, and their means are over the atoms. The mean bond length averages each kind of bond's median. The formation energy is from the elements' crystals and molecules, whose runs had their own cutoff and k-meshes, with no correction. The electrons' responses are plain r²SCAN's. The spectrum is of independent electrons on a finer mesh, with the empty bands raised by HSE06's shift. Tauc's line is fitted where α is 100,000 to 400,000 per cm. The index is at 1550 nm, from that spectrum alone. The index leaves out the defects' absorption, below the Tauc gap or under 0.25 eV in r²SCAN. A nearly gapless cell's index can be a fifth from the others'.", "check_against_measurements": {"summary": "Against measurements on chalcogenide films and glasses, this method's mean error, and its root-mean-square error in a change, were: density 3% low and 4% (32 cases, and 1 with no value); Young's modulus 14% low and 20% (32 cases); index 7% high and 11% (18 cases); dielectric constant κ 4% high and 24% (8 cases, and 2 with no value); Tauc gap 22% low and 29% (27 cases). Over amorphous materials of all sorts, they were 1% high and 2% for 50 bond lengths, and 1% high and 13% for 53 coordination numbers. Between like materials the Tauc gap did no better than predicting no change. There were too few cases to judge dielectric constant κ. No formation energy or thermal conductivity was compared.", "properties": {"density": {"bar": "met", "least_change_taken_as_resolved": "10%"}, "Young's modulus": {"bar": "missed, with an error in a change of 20%, against a bar of 13% and 44% for predicting no change", "least_change_taken_as_resolved": "22%"}, "refractive index": {"bar": "missed, with an error in a change of 11%, against a bar of 3.5% and 22% for predicting no change", "least_change_taken_as_resolved": "13%"}, "mean bond length": {"bar": "missed, with an error in a change of 2.7% among films, against a bar of 2% and 22% for predicting no change", "least_change_taken_as_resolved": "4%"}, "mean coordination number": {"bar": "missed, with an error in a change of 13% (15% among films), against a bar of 10% and 69% for predicting no change", "least_change_taken_as_resolved": "17%"}}, "failed": {"Tauc gap, between like materials": "an error in a change of 29%, against a bar of 9% and 24% for predicting no change"}}, "remarks": ["Tauc's line is fitted to the cells' mean r²SCAN spectrum of independent electrons, raised by that much, where α is 100,000 to 400,000 cm⁻¹."], "density_g_per_cm3": {"mean": 4.179, "standard_error": 0.04, "cells": 6}, "youngs_modulus_gpa": {"mean": 13.797, "standard_error": 1.093, "cells": 6}, "refractive_index": {"mean": 2.49, "standard_error": 0.037, "cells": 4}, "static_dielectric_constant": {"mean": 8.051, "standard_error": 0.427, "cells": 4}, "tauc_gap_ev": {"mean": 1.749, "standard_error": 0.041, "cells": 4}, "mean_coordination": {"mean": 2.46, "standard_error": 0.0, "cells": 6}, "mean_bond_length_angstrom": {"mean": 2.375, "standard_error": 0.001, "cells": 6}, "formation_energy_ev_per_atom": {"mean": -0.125, "standard_error": 0.002, "cells": 6}, "reuss_lower_bound_on_youngs_modulus_gpa": 11.586, "neighbours": {"Ge": {"Se": {"number": 3.986, "median_distance_angstrom": 2.382}}, "Se": {"Ge": {"number": 1.19, "median_distance_angstrom": 2.382}, "Se": {"number": 0.81, "median_distance_angstrom": 2.353}}}, "spectrum": {"note": "Near and below the gap it includes the defect states that so fast a quench leaves.", "photon_energy_ev": [0.7, 1.2, 1.7, 2.2, 2.7, 3.2, 3.7, 4.2, 4.7], "epsilon_2": [0.0, 0.0, 0.332, 1.019, 3.148, 5.349, 6.125, 5.81, 5.322]}, "notes_on_the_results": {"remarks": ["HSE06's highest filled and lowest empty levels at Γ, which may be a defect's, lie 1.68, 2.02, 1.89, 1.93 eV apart in the cells. It puts the six levels on each side of the gap 0.62 eV further apart, on average, than r²SCAN does.", "The cells' own indices are 2.506, 2.378, 2.530, 2.544, and those cells' mean density is 4.183 g/cm³."]}, "run_times": ["melt and quench on a learned NEP in LAMMPS, and an anneal on PET-MAD-S 1.6, 6 runs (100 atoms): 791 to 1,201 s each on 4 vCPUs (AMD EPYC).", "r²SCAN+rVV10 relaxation in VASP, 6 runs (100 atoms): 435 to 1,938 s each on 16 vCPUs (AMD EPYC, Intel Xeon).", "r²SCAN response to a field in VASP, 4 runs (100 atoms): 1,221 to 2,270 s each on 16 vCPUs (AMD EPYC, Intel Xeon).", "r²SCAN+rVV10 force constants in VASP, 4 runs (100 atoms): 515 to 1,366 s each on 16 vCPUs (AMD EPYC, Intel Xeon).", "r²SCAN+rVV10 elastic constants in VASP, 6 runs (100 atoms): 712 to 1,521 s each on 16 vCPUs (AMD EPYC).", "HSE06 levels in VASP, 4 runs (100 atoms): 158 to 204 s each on 16 vCPUs (AMD EPYC, Intel Xeon).", "r²SCAN optical spectrum in VASP, 4 runs (100 atoms): 534 to 703 s each on 16 vCPUs (AMD EPYC)."]}